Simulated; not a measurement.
{"formula": "U(C2O4)2·2H2O", "space_group": "C2/c", "property": "lattice thermal conductivity", "of": {"temperature_K": 300}, "method": {"name": "the phonons' Boltzmann equation by relaxation times, with three-phonon and isotope scattering but none by spins, and wave-like tunnelling between branches, on forces from r²SCAN+rVV10", "program": "The DFT code and phono3py 4.13, with our own scripts for the force constants", "known_error": "In our tests near 300 K, some in PBEsol, crystals that were too anharmonic for this method or had imaginary modes came out at 0.3 to 4 times the measured value."}, "notes": ["The forces are those of the ferromagnetic state that was calculated, at 0 K. Heat that the spins carry is left out, and so is their scattering of phonons. That scattering would lower the lattice's part, above all where the spins are disordered. In our test at 300 K, MnF₂, MnO and MnTe, and NiO and Fe₂O₃ with a U, came out at 0.7 to 1.4 times their measured conductivities, but Cr₂O₃ at 3.4 times.", "Hydrogen's zero-point motion is large, and its effect on the force constants is left out. An element's sites are numbered in the order in which the structure lists them.", "Wavevectors q are in the reciprocal axes of the conventional cell.", "The vibrations are calculated without spin–orbit coupling, which can shift them with such heavy atoms.", "The remaining notes are on the crystal's structure and ground state.", "A partly filled 5f shell has several states in r²SCAN, and a calculation can end in one that is up to 0.1 eV per atom above the lowest, with another gap and another ranking of the magnetic orders.", "The ground state's moments on uranium are the spins alone, without the orbital moments that spin–orbit coupling brings. The real moments on uranium, and their order, may be quite different, or they may vanish.", "r²SCAN puts the filled 5f levels of uranium too high and the empty ones too low, so the real gap may be much wider than r²SCAN's, as it was by 1.5 to 2 eV in our tests of three dioxides.", "With spin–orbit coupling a gap in r²SCAN+rVV10 is usually too narrow, so it needn't be nearer the real one than the gap without.", "r²SCAN+rVV10 can choose the wrong magnetic order, or give one to a crystal that really has none."], "caution": "Some of these results are doubtful; see the notes after them.", "structure": {"cell": {"a": 9.986, "b": 8.456, "c": 9.539, "beta": 89.85}, "sites": [["U", "4e", 0, 0.2458, 0.25], ["H", "8f", 0.2117, 0.1332, 0.7699], ["H", "8f", 0.2055, 0.2559, 0.6443], ["C", "8f", 0.0531, 0.4558, 0.5418], ["C", "8f", 0.067, 0.0337, 0.9749], ["O", "8f", 0.0912, 0.325, 0.4952], ["O", "8f", 0.0938, 0.4773, 0.1508], ["O", "8f", 0.1063, 0.0139, 0.3564], ["O", "8f", 0.1252, 0.1278, 0.0545], ["O", "8f", 0.2462, 0.2732, 0.2711]], "relaxed_in": "r²SCAN+rVV10", "starting_structure": "a measured one from the Crystallography Open Database"}, "values": {"conductivity_W_per_m_K": null}, "ground_state": {"method": "r²SCAN+rVV10", "program": "dft", "energy_above_hull_meV_per_atom": 60, "magnetic_order": "ferromagnetic", "kind_of_order_is_decided_in_this_method": false}, "notes_on_the_results": {"notes": ["The conductivity isn't settled, since the fitted force constants give imaginary phonons, among them one of 41i cm⁻¹ at q = (1/2, 1/2, 1/2) (in the Brillouin zone of C2/c), with 75% of its kinetic energy on O (24% on O1 and 24% on O5) and 15% on C (12% on C1), so the crystal is probably unstable at 0 K in this method.", "With the imaginary modes simply left out, phono3py gives 1.6 W/(m K) at 300 K, as a mean over directions, with principal values from 1.2 to 2.2. That is by relaxation times and tunnelling, and without four-phonon scattering. It may be far off, and counts as no value. In our test in DFT, five real crystals with modes of up to 110i cm⁻¹ came out at 0.3 to 1.9 times their measured conductivities.", "Its stability wasn't tested further by a spectrum from frozen waves.", "The remaining notes are on the crystal's structure and ground state.", "The magnetic order is undecided, since the lowest states are too close to rank with confidence.", "The gap depends on the order: in r²SCAN+rVV10 and on the same k-points, another state, with opposed spins and no net moment, has a gap that is 0.13 eV wider."]}, "run_times": {"this_property": ["Drawing of randomly displaced supercells: 7 s on 4 vCPUs (AMD EPYC).", "r²SCAN+rVV10 single point, 74 runs (spin-polarised): from 30 s (114 atoms, 6 k-points) to 10 min (152 atoms, 4 k-points) on 16 vCPUs, summing to 2.9 h.", "PBEsol+U single point, 2 runs (38 atoms, 30 k-points, spin-polarised): 17 to 18 s each on 16 vCPUs.", "PBEsol+U search for the lowest filling of the orbitals (38 atoms, 8 k-points, spin-polarised, light settings): 3.2 min on 4 vCPUs (Intel Xeon).", "PBEsol+U relaxation, 2 runs (38 atoms, spin-polarised): 2.7 min (100 k-points, 2 steps) and 5.7 min (30 k-points, 21 steps) on 16 vCPUs (Intel Xeon).", "PBEsol+U single point with band energies, 3 runs (38 atoms, 100 k-points, spin-polarised): from 52 s (bands at 15 k-points) to 89 s (bands at 79 k-points) on 16 vCPUs (Intel Xeon), summing to 3.5 min.", "PBEsol+U DFPT permittivity and Born charges with their ground state (38 atoms, 45 k-points, spin-polarised): 15 min on 16 vCPUs (Intel Xeon).", "phono3py, harmonic phonons, after a fit of force constants to given forces (38 atoms, 150 q-points): 9.8 min on 16 vCPUs (Intel Xeon).", "phono3py, phonon Boltzmann transport by relaxation times with three-phonon scattering, after a fit of force constants to given forces (38 atoms, 150 q-points): 16 min on 16 vCPUs (Intel Xeon).", "Together these used 62 vCPU-hours."]}}